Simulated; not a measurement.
{"formula": "(NH4)2NaInF6", "space_group": "Fm-3m", "property": "refractive index and optical absorption", "method": {"name": "r²SCAN by independent particles, moved to HSE06's gap, without excitons, local fields, phonons or spin–orbit coupling", "program": "dft", "known_error": "In our tests on 54 crystals with direct gaps over 1.2 eV, it missed the refractive index measured below the gap by 3% on average, while Abbe numbers were about a quarter too high, and absorption near the edge was often only half the measured."}, "notes": ["The onsets rest on HSE06's gap, which is too narrow in such halides, and leave out excitons, which lower a real edge and so take back part of that error. In our tests on five, that gap lay from 1.5 eV under the measured edge of absorption to 0.3 above it.", "The remaining notes are on the crystal's structure and ground state.", "The gap in r²SCAN is typically 20 to 30% too narrow, by our tests."], "values": {"refractive_index_at_long_wavelengths": 1.45, "electronic_permittivity": 2.09, "refractive_index_at_589_nm": 1.45, "abbe_number": 91, "onset_of_direct_absorption_at_1_per_μm_eV": 7.89, "onset_above_band_gap_eV": 0.31, "onset_of_direct_absorption_at_10_per_μm_eV": 8.22, "direct_absorption_at_589_nm_per_μm": 0, "efficiency_of_an_ideal_solar_cell_0.5_μm_thick_by_direct_absorption_percent": 0.0}, "structure": {"cell": {"a": 8.571}, "sites": [["Na", "4a", 0, 0, 0], ["In", "4b", 0.5, 0.5, 0.5], ["N", "8c", 0.25, 0.25, 0.25], ["H", "32f", 0.1812, 0.1812, 0.1812], ["F", "24e", 0.2569, 0, 0]], "relaxed_in": "r²SCAN", "starting_structure": "a calculated one from the Materials Project"}, "ground_state": {"method": "r²SCAN", "program": "dft", "energy_above_hull_meV_per_atom": 7, "magnetic_order": "none"}, "notes_on_the_results": {"notes": ["Every transition is moved up by 1.46 eV, which makes the least direct gap 7.64 eV, as in HSE06. The band gap in HSE06 is 7.58 eV, and without phonons nothing is absorbed between the two.", "The transition across r²SCAN's least direct gap, at Γ, is forbidden or nearly so: its Kane energy 2|p|²/m is under 0.01 eV. The first transition at that point whose mean Kane energy is 1 eV or more lies 0.26 eV higher.", "Up to 15 eV, the mean ε₂, smoothed, has peaks of 1.1 at 9.8 eV, 1.7 at 11.2 eV, 1.5 at 12.9 eV and 2.4 at 14.3 eV."]}, "run_times": {"this_property": ["HSE06 single point with band energies (18 atoms, 3×3×3 k-mesh, bands at 4 k-points): 14 s on 16 vCPUs (AMD EPYC).", "r²SCAN single point with independent-particle optics, 2 runs (18 atoms, 5×5×5 k-mesh): 7 s (1 k-point for the optics, 31 empty bands) and 39 s (44 empty bands) on 4 vCPUs (AMD EPYC).", "Together these used 6.8 vCPU-minutes."]}}